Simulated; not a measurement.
{"material": "amorphous SiO₂/largely crystalline HfO₂ with an oxide layer of 75% Y and 25% W", "family": "dipole layers between amorphous silica and largely crystalline hafnia", "design": {"dopant": "Y", "codopant": "W", "share": 25}, "added_cations_1e14_per_cm2": {"W": 1.81, "Y": 5.44}, "method": "Learned potentials made this structure. NEP89 quenched the two films, and PET-MAD relaxed them, and then, with every mass set to 25 u, melted the middle of the stack at 5000 K, held it at 3200 K for 4.5 ps, cooled it to 1400 K in 9 ps and then to 100 K, and relaxed it. r²SCAN at 500 eV (PAW, Γ point, dipole correction) then relaxed it for up to 12 steps, towards 0.12 eV/Å. Atoms tagged 0 stayed where the potentials put them, and those tagged 2 moved as one body. The undoped stacks' and crystalline oxides' values were calculated beforehand in the DFT code, with the same PAW files. A threshold shift is the vacuum step of a blank, which is the same stack with a layer of HfO₂, less this stack's.", "check_against_measurements": "This method missed its check: for six elements, differences between mean shifts were 0.32 V off, where 0.25 was allowed and predicting no change gives 0.44. That supports a large change's direction, and not its size. The other quantities are unchecked. No measured shift was compared for W. Measured with Y alone, in other stacks: −0.14 V for 0.1 nm of its oxide, and −0.22 V for 0.7 nm (Zheng et al., IEEE Transactions on Electron Devices, 2022).", "limits": "There is no silicon channel, gate metal or fixed charge, and the layer was put at the interface by hand. The potentials have no explicit long-range electrostatics. PET-MAD's energies favour large dipoles more than r²SCAN's do, so it probably exaggerates differences between layers. The slab's free faces can set its gap. The melt's height is fixed by an assumed volume for each oxide, which the added thickness mostly repeats.", "note": "This is one small glass. Its step scatters from glass to glass by 0.6 to 1.2 V, depending on the layer, so only the mean of many is a prediction. A state's shares are as the DFT code divides it among the atoms, and another division would give other shares.", "zero_of_the_shifts": "The blank only adds HfO₂ to HfO₂, which should shift nothing, yet its vacuum step lies 0.26 ± 0.05 V from that of the stack with no layer, for an unknown cause. So the zero of these shifts is unsure by about that much, and those from the blank were mostly more negative than the measured ones.", "threshold_shift_of_all_cells_V": {"mean": -0.401, "standard_error": 0.072, "cells": 128, "mean_from_the_stack_with_no_layer": -0.137}, "r2SCAN": {"vacuum_step_hafnia_less_silica_eV": -1.404, "slab_gap_eV": 3.591, "highest_filled_state_shares": {"O": 0.94, "Si": 0.04, "Hf": 0.0, "W": 0.0, "Y": 0.02}, "lowest_empty_state_shares": {"O": 0.39, "Si": 0.01, "Hf": 0.13, "W": 0.45, "Y": 0.02}, "threshold_shift_V": 0.109, "largest_force_left_eV_per_angstrom": 0.086, "dopants": {"W": {"effective_coordination_number": 4.39, "oxygen_bond_angstrom": 1.829, "share_of_its_oxygens_on_Si": 0.1, "share_of_its_oxygens_on_Hf": 0.5}, "Y": {"effective_coordination_number": 5.56, "oxygen_bond_angstrom": 2.274, "share_of_its_oxygens_on_Si": 0.33, "share_of_its_oxygens_on_Hf": 0.52}}, "Si_O_Si_bridges": 44, "oxygens_on_one_Si": 8, "O_O_bonds": 0}, "structure_from_the_learned_potentials": {"cell_angstrom": [10.5, 10.5, 30.0], "elements": "O O Si O O O O Si O O O Si O O O Si O Si Si O O O O O O O Si O Si Si O O O Si O O Si O Si O Si O O O O Si O O Si O Si O O O O Si O O Si O O Si Si O O Si Si O Si Si O O O O Hf O O O O O O O O O Hf Hf O Hf Hf O O Hf O Hf O O O Hf O Hf Hf O O O O O O Hf Hf O O O Hf Hf O O Hf O Hf O O Hf O O O Hf O O O O Hf Hf O Hf O O O Hf O O O O Hf Hf O O O O O O O W O W Y O Y O O O O Y Y O O Y Y", "tags": "10001001100001100100101100100110101011111001100111110011100001001111001122121112221222121112211211212121222122111212121122221221111222112111212111111111111111111111111", "positions_angstrom": [[6.422, 8.974, 10.136], [10.329, 9.98, 5.678], [3.38, 1.358, 6.381], [6.757, 5.049, 8.575], [0.712, 9.726, 10.242], [6.169, 8.656, 5.878], [4.841, 9.188, 8.06], [3.529, 8.96, 12.176], [3.185, 7.413, 12.505], [3.032, 5.545, 5.453], [8.821, 7.913, 5.754], [7.364, 7.682, 6.421], [7.902, 3.769, 6.606], [8.537, 7.427, 10.576], [3.135, 2.189, 10.607], [0.332, 0.782, 6.497], [10.494, 8.426, 7.786], [4.191, 2.076, 9.391], [10.331, 9.633, 8.876], [9.469, 2.91, 8.602], [9.019, 4.34, 10.808], [4.723, 3.605, 9.202], [4.335, 6.151, 9.258], [5.185, 0.8, 9.73], [10.488, 4.592, 6.898], [1.016, 7.548, 5.487], [10.123, 3.609, 9.882], [3.54, 8.05, 6.116], [9.413, 3.357, 7.042], [5.8, 8.438, 13.99], [9.76, 3.27, 13.11], [0.295, 0.471, 8.1], [0.275, 2.466, 10.775], [10.304, 8.426, 6.156], [2.163, 9.828, 12.469], [1.853, 0.997, 6.061], [0.625, 9.81, 11.864], [6.513, 7.301, 13.084], [3.147, 3.017, 12.022], [5.046, 5.323, 13.813], [0.279, 2.19, 12.359], [9.912, 2.078, 6.174], [6.963, 6.157, 6.118], [7.548, 4.781, 13.062], [0.857, 4.602, 9.38], [3.625, 4.202, 6.219], [1.872, 6.428, 7.619], [10.214, 8.578, 12.391], [7.797, 8.415, 9.508], [3.869, 9.095, 10.574], [5.443, 5.054, 9.588], [10.388, 0.63, 12.474], [3.558, 1.579, 7.988], [3.666, 2.724, 5.53], [2.903, 4.596, 11.849], [5.066, 9.675, 9.597], [4.248, 2.479, 13.041], [4.324, 0.111, 5.914], [2.386, 6.914, 6.135], [5.187, 4.408, 6.587], [7.48, 7.823, 8.021], [9.918, 7.237, 11.478], [4.714, 9.126, 6.459], [2.556, 3.998, 7.443], [6.633, 9.436, 15.058], [9.006, 4.607, 12.426], [6.184, 5.657, 12.759], [1.782, 2.473, 12.847], [6.7, 4.818, 6.964], [1.29, 4.928, 7.854], [9.784, 6.019, 12.581], [8.778, 9.694, 9.297], [6.366, 5.612, 24.483], [1.116, 8.366, 22.722], [3.61, 1.03, 20.676], [1.108, 5.638, 22.531], [4.12, 2.693, 19.763], [1.363, 3.333, 17.78], [2.734, 4.397, 20.997], [4.62, 8.367, 22.71], [4.618, 0.392, 22.525], [6.366, 0.361, 24.478], [4.82, 7.835, 15.177], [2.863, 5.613, 24.476], [9.868, 9.485, 23.02], [8.114, 1.648, 24.115], [6.053, 8.468, 17.982], [8.115, 6.897, 24.112], [0.373, 2.119, 18.981], [3.128, 9.469, 20.845], [0.098, 6.157, 18.338], [4.616, 1.65, 24.109], [4.614, 3.116, 22.72], [4.993, 8.667, 19.683], [7.012, 1.948, 19.47], [9.866, 8.05, 24.547], [3.183, 10.332, 15.815], [8.114, 0.233, 20.238], [6.364, 8.053, 24.534], [3.129, 4.133, 17.19], [4.616, 6.902, 24.104], [6.472, 9.569, 20.803], [6.364, 2.802, 24.544], [4.077, 2.413, 16.748], [1.112, 3.113, 22.719], [9.863, 5.608, 24.483], [8.122, 8.362, 22.722], [4.576, 4.782, 20.196], [9.861, 4.232, 23.012], [9.862, 2.8, 24.54], [2.6, 5.423, 18.826], [9.981, 4.408, 20.74], [5.364, 2.02, 18.238], [2.862, 4.234, 23.012], [1.55, 7.406, 20.165], [2.869, 8.052, 24.533], [1.139, 9.352, 20.059], [9.869, 0.36, 24.491], [8.151, 3.626, 20.042], [9.257, 3.487, 18.175], [2.863, 2.802, 24.539], [2.869, 9.485, 23.008], [8.121, 0.386, 22.534], [4.617, 5.637, 22.527], [5.076, 6.671, 19.703], [1.114, 1.649, 24.111], [2.87, 0.361, 24.476], [6.358, 4.188, 20.903], [3.576, 8.551, 18.099], [4.647, 0.304, 19.18], [4.697, 9.384, 16.548], [6.366, 4.234, 23.014], [8.112, 3.109, 22.72], [1.113, 6.899, 24.111], [2.46, 4.092, 15.32], [1.765, 0.951, 19.895], [8.113, 5.637, 22.53], [1.17, 5.508, 20.356], [1.73, 7.6, 15.888], [0.037, 0.967, 17.535], [1.111, 0.39, 22.53], [7.722, 5.234, 18.801], [6.372, 9.485, 23.009], [2.117, 7.21, 17.754], [8.311, 1.431, 15.892], [5.951, 0.498, 16.898], [3.775, 6.034, 16.712], [5.183, 4.258, 18.234], [0.665, 7.009, 10.534], [9.755, 4.775, 15.946], [5.891, 5.318, 11.167], [9.169, 5.408, 17.503], [4.833, 9.408, 13.07], [7.838, 10.335, 16.433], [0.961, 9.817, 16.077], [0.993, 1.244, 15.029], [5.97, 6.286, 17.56], [8.049, 6.583, 16.75], [0.979, 8.975, 18.163], [9.348, 1.856, 20.327], [9.777, 9.604, 20.763], [10.302, 2.64, 15.967], [2.665, 6.3, 10.601], [9.194, 9.356, 15.871], [8.158, 10.26, 18.234], [3.094, 1.872, 14.75], [3.187, 6.108, 14.479]]}, "structure_after_r2SCAN": {"cell_angstrom": [10.5, 10.5, 30.0], "elements": "O O Si O O O O Si O O O Si O O O Si O Si Si O O O O O O O Si O Si Si O O O Si O O Si O Si O Si O O O O Si O O Si O Si O O O O Si O O Si O O Si Si O O Si Si O Si Si O O O O Hf O O O O O O O O O Hf Hf O Hf Hf O O Hf O Hf O O O Hf O Hf Hf O O O O O O Hf Hf O O O Hf Hf O O Hf O Hf O O Hf O O O Hf O O O O Hf Hf O Hf O O O Hf O O O O Hf Hf O O O O O O O W O W Y O Y O O O O Y Y O O Y Y", "tags": "10001001100001100100101100100110101011111001100111110011100001001111001122121112221222121112211211212121222122111212121122221221111222112111212111111111111111111111111", "positions_angstrom": [[6.418, 8.966, 10.139], [10.329, 9.98, 5.678], [3.38, 1.358, 6.381], [6.757, 5.049, 8.575], [0.752, 9.594, 10.208], [6.169, 8.656, 5.878], [4.841, 9.188, 8.06], [3.465, 8.79, 12.076], [3.108, 7.238, 12.342], [3.032, 5.545, 5.453], [8.821, 7.913, 5.754], [7.364, 7.682, 6.421], [7.902, 3.769, 6.606], [8.511, 7.38, 10.57], [3.105, 2.215, 10.536], [0.332, 0.782, 6.497], [10.494, 8.426, 7.786], [4.208, 2.072, 9.374], [10.331, 9.633, 8.876], [9.469, 2.91, 8.602], [9.038, 4.286, 10.807], [4.723, 3.605, 9.202], [4.357, 6.145, 9.33], [5.193, 0.798, 9.732], [10.488, 4.592, 6.898], [1.016, 7.548, 5.487], [10.136, 3.58, 9.874], [3.54, 8.05, 6.116], [9.413, 3.357, 7.042], [5.695, 8.113, 13.869], [9.792, 3.125, 13.032], [0.295, 0.471, 8.1], [0.306, 2.399, 10.685], [10.304, 8.426, 6.156], [2.131, 9.696, 12.451], [1.853, 0.997, 6.061], [0.596, 9.681, 11.82], [6.439, 7.02, 12.956], [3.106, 2.876, 12.023], [5.007, 5.033, 13.773], [0.244, 2.033, 12.241], [9.912, 2.078, 6.174], [6.963, 6.157, 6.118], [7.524, 4.533, 13.057], [0.887, 4.563, 9.378], [3.625, 4.202, 6.219], [1.872, 6.428, 7.619], [10.209, 8.459, 12.393], [7.794, 8.399, 9.514], [3.84, 9.102, 10.523], [5.457, 5.022, 9.583], [10.276, 0.5, 12.29], [3.558, 1.579, 7.988], [3.666, 2.724, 5.53], [2.782, 4.469, 12.02], [5.067, 9.669, 9.592], [4.219, 2.283, 12.979], [4.324, 0.111, 5.914], [2.386, 6.914, 6.135], [5.187, 4.408, 6.587], [7.48, 7.823, 8.021], [9.866, 7.124, 11.49], [4.714, 9.126, 6.459], [2.556, 3.998, 7.443], [6.582, 9.091, 14.839], [8.993, 4.475, 12.437], [6.154, 5.379, 12.74], [1.758, 2.188, 12.727], [6.7, 4.818, 6.964], [1.29, 4.928, 7.854], [9.685, 5.929, 12.615], [8.785, 9.678, 9.328], [6.093, 5.005, 24.084], [0.843, 7.759, 22.323], [3.4, 0.429, 20.239], [0.835, 5.032, 22.132], [3.93, 2.135, 19.458], [1.165, 2.957, 17.696], [2.452, 3.797, 20.603], [4.347, 7.761, 22.311], [4.346, -0.214, 22.126], [6.093, -0.245, 24.079], [4.744, 7.477, 15.05], [2.591, 5.007, 24.077], [9.596, 8.879, 22.62], [7.841, 1.042, 23.716], [5.86, 7.968, 17.753], [7.842, 6.291, 23.713], [0.147, 1.618, 18.732], [2.887, 8.873, 20.452], [-0.106, 5.611, 17.946], [4.343, 1.044, 23.71], [4.342, 2.51, 22.321], [4.728, 8.061, 19.404], [6.764, 1.398, 19.159], [9.593, 7.444, 24.148], [3.039, 9.806, 15.578], [7.861, -0.321, 19.873], [6.091, 7.446, 24.135], [2.894, 3.64, 16.892], [4.343, 6.296, 23.705], [6.187, 9.047, 20.446], [6.091, 2.196, 24.144], [3.767, 1.88, 16.468], [0.839, 2.507, 22.32], [9.59, 5.002, 24.084], [7.849, 7.756, 22.323], [4.309, 4.247, 19.842], [9.588, 3.626, 22.613], [9.59, 2.194, 24.141], [2.48, 4.997, 18.518], [9.734, 3.822, 20.37], [5.161, 1.561, 17.888], [2.589, 3.627, 22.613], [1.229, 6.843, 19.824], [2.596, 7.446, 24.134], [0.874, 8.787, 19.7], [9.596, -0.246, 24.092], [7.896, 3.078, 19.671], [9.049, 2.982, 17.848], [2.59, 2.195, 24.14], [2.596, 8.879, 22.609], [7.848, -0.22, 22.135], [4.344, 5.031, 22.128], [4.904, 6.108, 19.381], [0.841, 1.043, 23.712], [2.597, -0.245, 24.077], [6.1, 3.632, 20.523], [3.376, 7.97, 17.796], [4.376, -0.257, 18.676], [4.591, 9.022, 16.423], [6.093, 3.628, 22.615], [7.839, 2.503, 22.32], [0.84, 6.293, 23.712], [2.06, 3.589, 15.111], [1.537, 0.388, 19.559], [7.84, 5.03, 22.131], [0.922, 4.93, 19.936], [1.553, 7.103, 15.504], [-0.052, 0.534, 17.214], [0.838, -0.216, 22.131], [7.42, 4.654, 18.393], [6.099, 8.879, 22.61], [1.896, 6.704, 17.378], [8.294, 1.081, 15.554], [5.881, 0.146, 16.586], [3.549, 5.516, 16.355], [4.94, 3.733, 17.87], [0.62, 6.858, 10.569], [9.387, 4.274, 15.591], [5.895, 5.079, 11.155], [8.898, 4.911, 17.165], [4.749, 9.159, 13.014], [7.797, 9.992, 16.084], [0.821, 9.348, 15.745], [0.896, 0.771, 14.736], [5.702, 5.822, 17.173], [7.822, 6.159, 16.472], [0.777, 8.456, 17.803], [9.092, 1.292, 19.994], [9.509, 9.022, 20.386], [10.345, 2.279, 15.711], [2.585, 6.065, 10.546], [9.106, 8.967, 15.506], [8.038, 9.781, 17.89], [2.992, 1.271, 14.472], [2.991, 5.676, 14.191]]}, "run_times": ["melt and quench of 2 cells with the learned potential PET-MAD, 64 runs (167 atoms): 2,083 to 6,681 s each on 4 vCPUs (AMD EPYC, Intel Xeon).", "r²SCAN relaxation, 128 runs (167 atoms): 107 to 625 s each on 16 vCPUs (AMD EPYC, Intel Xeon).", "HSE06 single point, 4 runs (167 atoms): 434 to 575 s each on 16 vCPUs (AMD EPYC)."]}